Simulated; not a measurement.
{"formula": "Bi6TeO12", "space_group": "R-3", "property": "effective masses", "method": {"name": "r²SCAN without spin–orbit coupling or phonons, as the bare bands' conductivity masses, averaged over each edge's carriers at 300 K", "program": "The DFT code and BoltzTraP2 26.3.1", "known_error": "Without spin–orbit coupling, masses in compounds of Tl, Pb, Bi, Po or At can be far off, and in our tests on two lead chalcogenides were about four times the measured ones or more."}, "notes": ["A carrier's mass is the harmonic mean over directions.", "The distance to the next band is the least at one k-point, among the states within 0.1 eV of the edge.", "Spin–orbit coupling on its heavy atoms can change the masses markedly.", "Coordinates of k are in the reciprocal axes of the conventional cell.", "The remaining notes are on the crystal's structure and ground state.", "With spin–orbit coupling a gap in r²SCAN is usually too narrow, so it needn't be nearer the real one than the gap without."], "structure": {"cell": {"a": 10.501, "c": 9.341}, "sites": [["Bi", "18f", 0.0459, 0.236, 0.6573], ["Te", "3a", 0, 0, 0], ["O", "18f", 0.0413, 0.1704, 0.8846], ["O", "18f", 0.0386, 0.1999, 0.3895]], "relaxed_in": "r²SCAN", "starting_structure": "a calculated one from the Open Quantum Materials Database"}, "values": {"electron_mass_mₑ": 1.1, "electron_masses_by_direction_mₑ": {"in the ab plane": 2.6, "along c": 0.52}, "electron_density_of_states_mass_mₑ": 4.0, "effective_density_of_conduction_states_at_300_K_per_cm3": 2e+20, "conduction_bottom_at": "near k = (0.72, −0.61, 0.47)", "distance_to_the_next_conduction_band_eV": 0.73, "hole_mass_mₑ": 1.8, "hole_masses_by_direction_mₑ": {"in the ab plane": 2.3, "along c": 1.3}, "hole_density_of_states_mass_mₑ": 5.0, "effective_density_of_valence_states_at_300_K_per_cm3": 2.8e+20, "valence_top_at": "near k = (0.89, −0.12, 0.03)", "distance_to_the_next_valence_band_eV": 0.0}, "ground_state": {"method": "r²SCAN", "program": "dft", "energy_above_hull_meV_per_atom": 12, "magnetic_order": "none"}, "notes_on_the_results": {"notes": ["The remaining notes are on the crystal's structure and ground state.", "Without spin–orbit coupling, a wide gap in r²SCAN of an oxide of Bi is typically within about 10% of the measured edge of absorption."]}, "run_times": {"this_property": ["r²SCAN single point with band energies, 6 runs (19 atoms, 54 k-points): from 5 s (bands at 34 k-points) to 46 s (bands at 320 k-points) on 16 vCPUs, summing to 3.0 min.", "r²SCAN single point with band energies (19 atoms, 54 k-points, bands at 2 k-points): 8 s on 4 vCPUs (AMD EPYC).", "BoltzTraP2, band interpolation and Boltzmann transport (19 atoms, 5 bands, 720 irreducible k-points): 27 s on 4 vCPUs (AMD EPYC).", "Together these used 51 vCPU-minutes."]}}